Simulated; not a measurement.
{"formula": "ErTiGe", "space_group": "P4/nmm", "property": "surface energy and work function", "of": {"face": "(1 0 0)", "termination": "ErTiGe, with ErTiGe at 2.01 Å beneath it as cut"}, "method": {"name": "r²SCAN on a slab", "program": "our DFT code", "known_error": "In our r²SCAN tests on four faces of Fe and Ni, work functions were 0.25 to 1.0 eV too low, and Fe's mean surface energy matched measurement; other magnets' are untested."}, "notes": ["The slab was started in the crystal's magnetic order, and no other was tried at the face.", "The surface stress is rough: in our test on one face of a metal, it went from 0.8 to 1.9 N/m with the mesh and the thickness.", "The moments are sizes, for each element's outermost atoms, however deep those lie. Each is within a sphere whose radius is about 0.4 of its atom's shortest bond, so a change in that bond at the face changes the value by that alone.", "The slab is bare and stoichiometric. A learned potential (PET-OMat) chose its cut and starting positions, from which r²SCAN relaxed it. A reconstruction may have been missed, and no other thickness was tried.", "The remaining notes are on the crystal's structure and ground state.", "Er is calculated as trivalent, with its 4f electrons held in the core, so their moment and levels are left out. Its PAW file is pslibrary's, regenerated with an added f projector that was set by agreement with VASP.", "r²SCAN can give a metal moments that are too large, or that the real one lacks, and can choose the wrong order."], "caution": "The crystal's structure or ground state is in some doubt; see the notes after the results.", "structure": {"origin_choice": 2, "cell": {"a": 4.015, "c": 7.628}, "sites": [["Er", "2c", 0.25, 0.25, 0.3473], ["Ti", "2a", 0.75, 0.25, 0], ["Ge", "2c", 0.25, 0.25, 0.7535]], "relaxed_in": "r²SCAN", "starting_structure": "a measured one from the Crystallography Open Database", "slab": {"atoms": 18, "thickness_A": 12.0, "surface_cell": {"a": 4.01, "b": 7.63, "gamma": 90.0}}}, "values": {"surface_energy_J_per_m2": 1.69, "work_function_eV": 3.57, "tensile_surface_stress_averaged_over_directions_N_per_m": 1.4, "outer_atoms_move_out_from_slab_middle_A": {"Er": -0.03, "Ti": -0.1, "Ge": -0.12}, "moment_within_spheres_of_topmost_atoms_μB": {"Ti": 0.88}, "their_moment_within_spheres_in_the_crystal_μB": {"Ti": 0.72}}, "ground_state": {"method": "r²SCAN", "program": "our DFT code", "energy_above_hull_meV_per_atom": 0, "magnetic_order_without_4f_moments": "ferromagnetic"}, "notes_on_the_results": {"notes": ["The cut breaks 13.1 Er–Ge (2.94 Å), 6.5 Er–Er (3.67 Å), 6.5 Er–Ti (3.32 Å), 6.5 Ti–Ge (2.75 Å) and 6.5 Ti–Ti (2.84 Å) bonds per nm², for the two new faces together.", "The remaining notes are on the crystal's structure and ground state.", "Learned potentials relaxed some other structures of this formula and put them higher, and DFT didn't calculate them, so one may still be lower."]}, "run_times": {"this_property": ["The learned potential PET-OMat, first guess at the structure, which DFT may not use (6 atoms): 12 s on 4 vCPUs (AMD EPYC).", "The learned potential PET-OMat, screening and relaxations of candidate slabs, 3 runs (at most 96 atoms): from 33 s (1 face) to 99 s (12 faces) on 16 vCPUs, summing to 2.8 min.", "Our DFT code, r²SCAN relaxation in a fixed cell, 4 runs (spin-polarised, cell with vacuum): from 16 s (12 atoms, 81 k-points, 4 steps) to 2.9 min (18 atoms, 45 k-points, 6 steps) on 16 vCPUs, summing to 4.7 min.", "Our DFT code, r²SCAN single point, 7 runs (spin-polarised): from 18 s (6 atoms, 1,764 k-points) to 4.3 min (18 atoms, 98 k-points, cell with vacuum) on 16 vCPUs, summing to 9.5 min.", "Together these used 4.6 vCPU-hours.", "These runs were for 4 cuts of its faces together."]}}